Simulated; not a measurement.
{"formula": "KNiPO4", "space_group": "Pna2_1", "property": "orbital make-up of the electronic states", "method": {"name": "r²SCAN+U (U = 2.4 eV on Ni), with Löwdin's projections of the states", "program": "our DFT code", "known_error": "In our tests on eleven compounds of Cr to Ni, VASP's U, which acts on other orbitals than our DFT code's, gave the d states 1 to 9 points more of the valence edge, in one made the lowest empty state another band's, and moved the d states' centre up by up to 0.4 eV and the anion's p down by up to 0.6 in the five where those were compared, while another choice of orbitals often changes a share by 10 to 60% of itself."}, "notes": ["Our DFT code projects the states on free atoms' orbitals, made orthogonal by Löwdin's method, and our own script averages over energy, so counts and shares are approximate.", "A shell's centre is the mean energy of the middle 80% of its filled states, over all its element's atoms, and its marks are the means around their 10% and 90% points. Its count includes its share of the bonds, so a formally empty shell has one too.", "What a shell has below the lowest energy that is counted, as in the 2s bands of N, O and F, is left out, so its count can be short.", "Energies are from the valence-band top, and states are counted down to −12 eV, or −17 for K 3p. A shell may have gaps between its marks, so its centre is a mean and needn't be a level. Weight in a distant band can pull a mark far out, and the centre too.", "The U lowers the filled states of the shell that it acts on and raises the empty ones, so these figures depend on its size.", "The shares of the highest filled and the lowest empty state are means over any states that are degenerate with them. Those within 0.3 eV can differ, since a flatter band nearby can outweigh that state.", "The rest of the states lies in shells that aren't named, such as most elements' outer s, or in no orbital, as between the atoms. Most metals' empty p shells aren't projected on, so their neighbours' counts and shares take in part of that weight.", "The remaining notes are on the crystal's structure and ground state.", "A real form can lie above another if it is made at high pressure or temperature. DFT can also misrank two forms, as r²SCAN puts rutile above anatase, and hcp Co above bcc.", "In our tests on oxides of divalent Mn or Ni, the gap in r²SCAN with a U was mostly too narrow, by up to 1.8 eV.", "r²SCAN+U can choose the wrong magnetic order, or give one to a crystal that really has none."], "structure": {"cell": {"a": 8.653, "b": 9.251, "c": 4.906}, "sites": [["K", "4a", -0.0006, 0.1849, 0], ["Ni", "4a", 0.154, 0.5427, 0.023], ["P", "4a", 0.2095, 0.374, 0.4569], ["O", "4a", 0.0478, 0.4161, 0.3342], ["O", "4a", 0.1827, 0.9826, 0.8121], ["O", "4a", 0.2121, 0.3858, 0.7679], ["O", "4a", 0.2459, 0.2181, 0.3731]], "relaxed_in": "r²SCAN+U (U = 2.4 eV on Ni)", "starting_structure": "a measured one from the Crystallography Open Database"}, "values": {"filled_shells": {"K 3p": {"electrons_per_atom": 6.0, "centre_eV": -11.33, "lower_mark_eV": -11.4, "upper_mark_eV": -11.2}, "Ni 3d": {"electrons_per_atom": 8.2, "centre_eV": -2.63, "lower_mark_eV": -5.1, "upper_mark_eV": -0.7}, "P 3p": {"electrons_per_atom": 1.1, "centre_eV": -5.13, "lower_mark_eV": -6.3, "upper_mark_eV": -2.4}, "O 2p": {"electrons_per_atom": 5.1, "centre_eV": -2.96, "lower_mark_eV": -6.4, "upper_mark_eV": -0.5}}, "shares_within_0.3_eV_of_the_valence_band_top_percent": {"O 2p": 75, "Ni 3d": 23, "the rest": 2}, "shares_within_0.3_eV_of_the_conduction_band_bottom_percent": {"Ni 3d": 83, "O 2p": 7, "P 3p": 1, "the rest": 10}, "shares_of_the_highest_filled_state_percent": {"O 2p": 77, "Ni 3d": 21, "the rest": 2}, "shares_of_the_lowest_empty_state_percent": {"Ni 3d": 76, "O 2p": 7, "the rest": 16}}, "ground_state": {"method": "r²SCAN+U", "program": "our DFT code", "energy_above_hull_meV_per_atom": 28, "magnetic_order": "antiferromagnetic"}, "notes_on_the_results": {"notes": ["The highest energy at which K 3p holds most of the states is −11.21 eV, and the next band begins 2.90 eV above that.", "The remaining notes are on the crystal's structure and ground state.", "The crystal lies 28 meV per atom above another structure of this formula, one from OQMD in space group R-3."]}, "run_times": {"this_property": ["Our DFT code, r²SCAN+U single point with density of states (28 atoms, 45 k-points, 504-point k-mesh for the density of states, spin-polarised): 3.3 min on 16 vCPUs (AMD EPYC)."]}}